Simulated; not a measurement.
{"formula": "TlAg2SbCl6", "space_group": "R-3", "property": "refractive index and optical absorption", "method": {"name": "r²SCAN with spin–orbit coupling, by independent particles, with the shift that would give HSE06's gap without the coupling, and without excitons, local fields or phonons", "program": "dft", "known_error": "In our tests it missed 15 measured gaps of compounds of Tl, Pb or Bi by 0.4 eV on average, mostly too low, and eight refractive indices were 4% too high."}, "notes": ["Each transition is smeared by 0.1 eV, which limits how well an onset is placed.", "In our tests on five halides of Tl or Pb, HSE06's gap with the coupling was 0.4 to 1.0 eV narrower than the measured one.", "The remaining notes are on the crystal's structure and ground state.", "r²SCAN+rVV10 puts Cu's and Ag's filled d levels too high, so such a compound's gap is typically 1 to 2 eV too narrow, and can close.", "With spin–orbit coupling a gap in r²SCAN+rVV10 is usually too narrow, so it needn't be nearer the real one than the gap without."], "values": {"refractive_index_at_long_wavelengths": 2.13, "electronic_permittivity": 4.55, "refractive_index_at_589_nm": 2.26, "refractive_index_at_589_nm_by_polarisation": {"across c": 2.25, "along c": 2.29}, "birefringence_at_long_wavelengths": 0.035, "birefringence_at_589_nm": 0.035, "abbe_number": 10, "onset_of_direct_absorption_at_1_per_μm_eV": 3.24, "onset_above_band_gap_eV": 0.17, "onset_of_direct_absorption_at_10_per_μm_eV": 3.34, "direct_absorption_at_589_nm_per_μm": 0, "efficiency_of_an_ideal_solar_cell_0.5_μm_thick_by_direct_absorption_percent": 2.4}, "structure": {"cell": {"a": 7.04, "c": 19.49}, "sites": [["Tl", "3a", 0, 0, 0], ["Ag", "6c", 0, 0, 0.3207], ["Sb", "3b", 0, 0, 0.5], ["Cl", "18f", 0.0134, 0.3868, 0.0846]], "relaxed_in": "r²SCAN+rVV10", "starting_structure": "a calculated one from the Alexandria database"}, "ground_state": {"method": "r²SCAN+rVV10", "program": "dft", "energy_above_hull_meV_per_atom": 66, "magnetic_order": "none"}, "notes_on_the_results": {"notes": ["Every transition is moved up by 0.63 eV, which without the coupling would make the least direct gap 3.40 eV, as in HSE06. The coupling narrows r²SCAN's least direct gap by 0.16 eV, to 2.62 eV, which the shift makes 3.24 eV. It narrows r²SCAN's band gap by 0.13 eV, and the same change turns the 3.20 eV in HSE06 into 3.08 eV.", "Up to 10 eV, the mean ε₂, smoothed by 0.1 eV, has peaks of 3.3 at 3.5 eV, 5.4 at 4.5 eV, 4.1 at 7.2 eV and 4.2 at 9.0 eV.", "Sunlight (AM1.5G) offers 1.5 mA/cm² above the band gap of 3.08 eV, of which a film 500 nm thick on a mirror, with no reflection at its front, absorbs 1.0 by direct transitions. With only the radiative loss of a perfect absorber with that gap, a film's efficiency would be 2.4%.", "Without the coupling, by the same functional and shift, absorption would reach 1 per μm at 3.40 eV, which is 0.20 eV above its band gap of 3.20 eV; the index at 589 nm would be 2.24; the Abbe number would be 11.5; a film's efficiency would be 1.6%.", "The remaining notes are on the crystal's structure and ground state.", "The crystal's relaxation began in space group R3 with 10 atoms in the primitive cell, and ended within 0.03 Å of the higher symmetry of space group R-3."]}, "run_times": {"this_property": ["r²SCAN single point, 2 runs (10 atoms): 12 s (50 k-points) and 24 s (162 k-points) on 4 vCPUs (Intel Xeon).", "r²SCAN single point with band energies, 2 runs (10 atoms, 50 k-points): 18 s (bands at 26 k-points) and 28 s (bands at 41 k-points) on 4 vCPUs (Intel Xeon).", "HSE06 single point with band energies (10 atoms, 50 k-points, bands at 3 k-points): 43 s on 16 vCPUs (Intel Xeon).", "r²SCAN+SOC single point with band energies (10 atoms, 50 k-points, with a search for the band edges over many further k-points): 8 s on 16 vCPUs (AMD EPYC).", "r²SCAN+SOC single point with independent-particle optics (10 atoms, 4×4×4 k-mesh, 12×12×12 k-mesh for the optics, 208 bands): 9.1 min on 16 vCPUs (Intel Xeon).", "r²SCAN single point with independent-particle optics (10 atoms, 4×4×4 k-mesh, 12×12×12 k-mesh for the optics, 104 bands): 1.7 min on 16 vCPUs (Intel Xeon).", "r²SCAN single point with independent-particle optics (10 atoms, 4×4×4 k-mesh, 104 bands, k·p interpolation between the k-points): 50 s on 4 vCPUs (Intel Xeon).", "Together these used 3.2 vCPU-hours."]}}